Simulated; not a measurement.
{"formula": "Na2Ba2UO2S4", "space_group": "P-1", "property": "lattice thermal conductivity", "of": {"temperature_K": 300}, "method": {"name": "the phonons' Boltzmann equation with three-phonon, four-phonon and isotope scattering, and wave-like tunnelling between branches, on forces from r²SCAN", "program": "The DFT code, phono3py 4.13 and FourPhonon 1.3, with our own scripts for the force constants", "known_error": "In our test of r²SCAN near 300 K on 7 crystals with such strongly damped phonons, it was typically a factor of 1.4 from the measured value, and mostly too low."}, "notes": ["The conductivity is a mean over directions, for the perfect lattice as it is at 0 K, whether or not that survives to this temperature.", "The force constants were fitted to the forces in 142 randomly displaced supercells, with Born charges found by perturbation theory with r²SCAN.", "The strongest bonds set the cubic forces' share, which says little of a loosely held atom.", "The carriers' medians are weighted by the heat that each mode carries, and that of the free path needn't be the product of the other two. These medians follow whichever modes still carry the heat, so more scattering can raise them.", "Branches are counted from the lowest at each wavevector.", "The phonons' mesh has 891 wavevectors, and a listed mode's share of the heat is that of all its equivalent wavevectors together. The modes nearest Γ also stand for the longer waves that the mesh misses, so their shares, and those of the lowest frequencies, depend on the mesh. The four-phonon rates are sampled at random, so the lifetime and share of a mode that is scattered mostly that way can be far off.", "Tunnelling between branches is in the conductivity, and is left out of the shares of the heat and of the medians.", "An element's sites are numbered in the order in which the structure lists them.", "Wavevectors q are in the reciprocal axes of the conventional cell.", "The vibrations are calculated without spin–orbit coupling, which can shift them with such heavy atoms.", "The remaining notes are on the crystal's structure and ground state.", "The gap in r²SCAN is typically 20 to 30% too narrow, by our tests."], "caution": "Some of these results are doubtful; see the notes after them.", "structure": {"cell": {"a": 6.394, "b": 6.744, "c": 6.793, "alpha": 81.21, "beta": 67.13, "gamma": 72.77}, "sites": [["Na", "2i", 0.1291, 0.4063, 0.2104], ["Ba", "2i", 0.4187, 0.8095, 0.3247], ["U", "1a", 0, 0, 0], ["O", "2i", 0.2353, 0.0845, 0.0445], ["S", "2i", 0.1016, 0.1988, 0.6177], ["S", "2i", 0.319, 0.6576, 0.8196]], "relaxed_in": "r²SCAN", "starting_structure": "a measured one from the Crystallography Open Database"}, "values": {"conductivity_W_per_m_K": 0.95, "conductivity_by_axis_W_per_m_K": {"a": 0.99, "b": 0.84, "c": 0.95}, "principal_conductivities_W_per_m_K": [0.83, 0.93, 1.1], "isotopically_pure_conductivity_W_per_m_K": 0.95, "conductivity_in_100_nm_grains_W_per_m_K": 0.82, "conductivity_by_axis_within_one_100_nm_grain_W_per_m_K": {"a": 0.89, "b": 0.73, "c": 0.79}, "frequency_below_which_heat_is_carried_in_100_nm_grains_cm-1": {"50%": 42, "90%": 300}, "percent_of_heat_by_the_lowest_three_branches_in_100_nm_grains": 66, "lattice_thermal_diffusivity_mm2_per_s": 0.59, "isochoric_heat_capacity_MJ_per_m3_K": 1.61, "heat_carriers": {"median_free_path_nm": 11, "median_speed_km_per_s": 2.2, "median_lifetime_ps": 4.8, "percent_of_heat_capacity_that_carries_half_the_heat": 0.86}, "frequency_below_which_heat_is_carried_cm-1": {"50%": 37, "90%": 287}, "percent_of_heat_by_frequency_cm-1": {"0 to 50": 65, "50 to 100": 11, "100 to 150": 5, "150 to 200": 4, "200 to 250": 1, "250 to 300": 6, "300 to 350": 4, "over 350": 5}, "percent_of_heat_by_branch": {"1": 25, "2": 30, "3": 16, "4": 1, "5": 1, "6": 1, "7 to 33": 27}, "modes_that_carry_the_most_heat": [{"branch": 3, "at": "q = (0, 0, 1/9)", "equivalent_wavevectors": 2, "frequency_cm-1": 24, "speed_km_per_s": 4.0, "lifetime_ps": 19, "percent_of_heat": 2.7}, {"branch": 1, "at": "q = (0, 0, 1/9)", "equivalent_wavevectors": 2, "frequency_cm-1": 12, "speed_km_per_s": 2.2, "lifetime_ps": 41, "percent_of_heat": 1.8}, {"branch": 2, "at": "q = (0, 1/9, 0)", "equivalent_wavevectors": 2, "frequency_cm-1": 14, "speed_km_per_s": 2.6, "lifetime_ps": 28, "percent_of_heat": 1.7}, {"branch": 2, "at": "q = (1/11, 1/9, 0)", "equivalent_wavevectors": 2, "frequency_cm-1": 17, "speed_km_per_s": 2.8, "lifetime_ps": 24, "percent_of_heat": 1.7}, {"branch": 2, "at": "q = (0, 0, 1/9)", "equivalent_wavevectors": 2, "frequency_cm-1": 15, "speed_km_per_s": 2.5, "lifetime_ps": 25, "percent_of_heat": 1.5}, {"branch": 2, "at": "q = (1/11, 0, 0)", "equivalent_wavevectors": 2, "frequency_cm-1": 13, "speed_km_per_s": 2.7, "lifetime_ps": 24, "percent_of_heat": 1.4}, {"branch": 2, "at": "q = (0, 1/9, 1/9)", "equivalent_wavevectors": 2, "frequency_cm-1": 19, "speed_km_per_s": 2.5, "lifetime_ps": 27, "percent_of_heat": 1.4}, {"branch": 3, "at": "q = (1/11, 0, 1/9)", "equivalent_wavevectors": 2, "frequency_cm-1": 26, "speed_km_per_s": 4.0, "lifetime_ps": 9.4, "percent_of_heat": 1.3}], "heat_capacity_weighted_anharmonic_linewidth_percent_of_frequency": 7.9, "that_linewidth_without_four_phonon_scattering_percent": 3.5, "cubic_forces_at_classical_thermal_displacements_percent_of_harmonic": 18, "four_phonon_percent_of_heat_carrying_phonons_scattering": 28, "tunnelling_percent_of_conductivity": 21}, "ground_state": {"method": "r²SCAN", "program": "dft", "energy_above_hull_meV_per_atom": 0, "magnetic_order": "none"}, "notes_on_the_results": {"notes": ["The direction of the lowest principal value lies 15° from the normal to a and c.", "The conductivity would be 44% higher without four-phonon scattering, and 1% lower in the relaxation-time approximation.", "Our own correction for the longest sound waves, which phono3py's mesh samples poorly, gives 10% of the conductivity.", "The grains' walls are taken to scatter every phonon. The conductivity in grains includes 0.20 W/(m K) of tunnelling, which was calculated again with the walls' scattering added to the modes' widths. The values by axis within one grain include tunnelling.", "Tunnelling isn't calculated again for the mean values without four-phonon scattering and with one isotope of each element, but is held at 0.20 W/(m K).", "By the fitted force constants, the lowest optical mode at Γ is 66 cm⁻¹, with 37% of its kinetic energy on Na, 34% on S (30% on S2) and 27% on Ba; and the lowest mode of the waves that double the cell, at q = (0, 1/2, 0), is 31 cm⁻¹, moving the atoms mostly along a, with 46% of its kinetic energy on Ba, 33% on U and 14% on S. Under 40 cm⁻¹ the fit can be off by tens of cm⁻¹, and can hide a weak instability. A mode can be low because its atoms are heavy, so these shares needn't show which atom is held most loosely.", "At 300 K its phonons are strongly damped. Heat then also shifts their frequencies, which is left out, and can change the value by a third or more.", "A separate calculation of its harmonic spectrum, by frozen waves, found no imaginary mode at its own wavevectors."]}, "run_times": {"this_property": ["Drawing of randomly displaced supercells: 2 s on 4 vCPUs (AMD EPYC).", "r²SCAN single point, 132 runs: from 18 s (33 atoms, 12 k-points) to 1.7 min (55 atoms, 18 k-points) on 16 vCPUs (AMD EPYC), summing to 80 min.", "r²SCAN single point, 14 runs (33 atoms): from 42 s (9 k-points) to 70 s (2×2×2 k-mesh) on 4 vCPUs (AMD EPYC), summing to 12 min.", "r²SCAN DFPT permittivity and Born charges with their ground state (11 atoms, 120 k-points, 288-point k-mesh for the field's response in a reduced basis, 8×8×8 k-mesh for the sum of the electric susceptibility): 3.5 min on 16 vCPUs (AMD EPYC).", "phono3py and FourPhonon, phonon Boltzmann transport with three-phonon scattering and randomly sampled four-phonon processes, after a fit of force constants to given forces (11 atoms, 891 three-phonon q-points): 12 min on 16 vCPUs (AMD EPYC).", "Together these used 26 vCPU-hours."]}}